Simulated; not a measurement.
{"step": "RuCl2(CO)* → RuCl(CO)* + Cl*", "face": "RuAl(110)", "about": "Part of a network of reactions for the thermal atomic layer deposition of RuAl on itself. The slab was cut from the crystal at rev-vdW-DF2's lattice (a = 2.993 Å), and is 6.3 Å thick, with its lowest 50% of atoms held and Al and Ru outermost. In rev-vdW-DF2 its surface energy is 42% above that of the lowest face that was tried, (100), at chemical potentials midway between those of the film's equilibria with its two neighbouring solids. In rev-vdW-DF2's tests of this slab with Cl, CO and an adatom, a finer k-mesh than the energies' moved an energy of adsorption by up to 0.007 eV (0.4%), a wider cell (where the site was the same) by 0.01 eV (0.6%), and more held layers by 0.05 eV (2.7%), where the percentages are of those energies' mean size. The clean slab has no moment in rev-vdW-DF2, but r²SCAN+rVV10 has a magnetic state that is 1 meV an atom lower, which isn't used.", "method": "Plane-wave PAW DFT in our DFT code. rev-vdW-DF2 made the structures and vibrations, from starts that learned potentials proposed, and r²SCAN+rVV10, optB88-vdW and RPBE are single points on those structures. optB88-vdW is close kin to rev-vdW-DF2, so their agreement shows little, and RPBE has no dispersion, so it binds large fragments too weakly. A star marks what is adsorbed. Each fragment is alone in its cell on a clean face, where a film that grows is crowded and rough. Energies are electronic, with no zero-point energy unless they say so. The slab is Al32Ru32, with its lowest 32 atoms held, in a cell of 1.01 nm² by 22.5 Å, with a dipole correction. Its k-mesh is 2×2 shifted for structures and 3×3 for energies, which are extrapolated from a Gaussian smearing of 0.2 eV. Each energy had a search for lower electronic states. rev-vdW-DF2's also tested for a magnet, and the other methods have spin only where it found one. Wavenumbers are with the slab held still, so by the reduced mass the stretch of a bond to one of its atoms is too low, by up to about half where that atom is much the lighter. Reactants and products are each at their lowest found, and apart, from runs that aren't among those timed here. Atoms count as bonded within 1.22 times the sum of their covalent radii plus 0.1 Å, and hollows of different stacking aren't told apart.", "search": "The learned potential PET-MAD began 18 scans and 40 guesses with the bonds half made, and refined the lowest, which it also tried at 24 other places. Another learned potential climbed from 32 copies of the lowest tops. DFT tried 4 of the lowest paths, and a lower one may exist. Moves between sites and conformers are taken to be faster than the step. One calculator jumped between all these structures, which is the likely cause of any warning on its trajectory's energy.", "known_errors": ["Against 15 barriers of small molecules on Ru, Rh, Ir and NiAl, derived from measurements (three are those of functionals that match molecular beams, one of them RPBE), the mean absolute error was 0.41 eV (46% of the mean size) in rev-vdW-DF2, 0.50 (55%) in r²SCAN+rVV10, 0.35 (39%) in optB88-vdW and 0.16 (18%) in RPBE. On average rev-vdW-DF2 put the 7 from the gas 0.56 eV (77%) too low, the 5 splittings on the surface 0.29 eV (31%) too low and the 3 recombinations 0.28 eV (22%) too high. In rev-vdW-DF2, 29 differences between them of over 0.2 eV (0.87 on average) were 58% off, and 86% had the right sign. So rev-vdW-DF2 missed our pass mark (0.2 eV and 25%, with differences under 50% off and 85% right in sign). RPBE met it. Trends between faces are barely tested. No measured case had a halogen, a precursor or a large ligand, or was on Mo or a silicide.", "In all 26 whole reactions that were checked against tabulated enthalpies (of metal halides, carbonyls and RuO₄), all four methods put the way from the gaseous precursor to the film too far uphill, by a mean 1.6 to 1.9 eV a molecule (47% to 57% of the mean size). Their spread doesn't show this error, and how it's shared among the steps is unknown.", "A random 162 steps were searched again on PET-MAD alone, about three times as hard and from another seed. In rev-vdW-DF2 its top was over 0.1 eV lower (about 14% of a typical barrier) in 24, and that much higher in 11. Only 10 of the lower ones were converged saddles that lead to the products, and those were at most 0.5 eV lower.", "As a test of the program alone, VASP made r²SCAN+rVV10 single points on the same structures for 1099 steps of smaller fragments without spin. Its barriers differed from our DFT code's by a mean 0.004 eV (0.6% of their mean size), and by at most 0.03."], "outcome": "The top is a saddle that was converged on DFT's forces, with a negative curvature along its mode. DFT relaxations from its two sides gave the structures before and after it. Those could stop at 0.05 eV/Å, so either may be a shelf and no true minimum.", "top_above_the_reactants_eV": {"rev-vdW-DF2": 0.15, "r²SCAN+rVV10": 0.1, "optB88-vdW": 0.17, "RPBE": 0.13, "range": "0.07 eV, 51% of their mean size (0.07 eV without RPBE)"}, "reaction_energy_eV": {"rev-vdW-DF2": -0.16, "r²SCAN+rVV10": -0.16, "optB88-vdW": -0.16, "RPBE": -0.28, "range": "0.12 eV, 63% of their mean size (0.00 eV without RPBE)", "signs": "agree"}, "rates": {"about": "By transition-state theory, at kT/h over the highest in free energy of the top and the two sides, with no tunnelling, diffusion or count of equivalent paths. Where two fragments meet, a constant is per site, and is to be multiplied by both coverages. The adsorbate's atoms vibrate harmonically on a rigid slab, with imaginary modes and those under 50 cm⁻¹ raised to that, which understates the entropy of what is loosely bound.", "°C": [200, 300, 400], "forward": {"rev-vdW-DF2_zero_point_change_to_the_top_eV": -0.01, "rev-vdW-DF2_prefactor_over_the_top_at_300_°C_per_s": "2.5e+12", "log10_rate_constant_per_s": {"rev-vdW-DF2": [10.8, 11.1, 11.3], "r²SCAN+rVV10": [11.4, 11.5, 11.7], "optB88-vdW": [10.7, 11.0, 11.2], "RPBE": [11.0, 11.3, 11.5], "range": [0.7, 0.5, 0.5], "range_without_RPBE": [0.7, 0.5, 0.5]}}, "backward": {"rev-vdW-DF2_zero_point_change_to_the_top_eV": -0.01, "rev-vdW-DF2_prefactor_over_the_top_at_300_°C_per_s": "1.8e+12", "log10_rate_constant_per_s": {"rev-vdW-DF2": [9.0, 9.6, 10.0], "r²SCAN+rVV10": [9.5, 10.0, 10.3], "optB88-vdW": [8.8, 9.4, 9.9], "RPBE": [8.0, 8.7, 9.2], "range": [1.5, 1.3, 1.1], "range_without_RPBE": [0.7, 0.6, 0.4]}}}, "in_rev-vdW-DF2": {"apart": {"RuCl2(CO)*": "Ru to 2 Al and 2 Ru; C to 1 Al and 2 Ru; O to 1 Ru; Cl to 2 Ru; Cl to 1 Ru", "RuCl(CO)*": "Ru to 2 Al and 2 Ru; C to 1 Al and 2 Ru; O to 1 Ru; Cl to 1 Ru", "Cl*": "Cl to 1 Al and 2 Ru"}, "along_the_path": {"before": {"eV_against_the_top_on_the_structures_mesh": -0.07, "parting_Ru1–Cl5_Å": 2.59, "bonded": "Ru to 2 Al and 2 Ru; C to 1 Al and 2 Ru; O to 1 Ru; Cl to 2 Ru (×2)"}, "top": {"eV_against_the_top_on_the_structures_mesh": 0.0, "parting_Ru1–Cl5_Å": 3.19, "bonded": "Ru to 2 Al and 2 Ru; C to 1 Al and 2 Ru; O to 1 Ru; Cl to 2 Ru; Cl to 1 Al and 2 Ru"}, "after": {"eV_against_the_top_on_the_structures_mesh": -0.01, "parting_Ru1–Cl5_Å": 3.46, "bonded": "Ru to 2 Al and 2 Ru; C to 1 Al and 2 Ru; O to 1 Ru; Cl to 2 Ru; Cl to 1 Al and 2 Ru"}}, "at_the_top": {"bonds_to_the_slab_Å": {"Ru1–Al(s)": [2.44, 2.46], "Ru1–Ru(s)": [2.65, 2.75], "C2–Ru(s)": [2.08, 2.32], "C2–Al(s)": [2.28], "O3–Ru(s)": [2.27], "Cl4–Ru(s)": [2.44, 2.63], "Cl5–Ru(s)": [2.45, 2.52], "Cl5–Al(s)": [2.64]}, "own_bonds_Å": {"Ru1–C2": 1.97, "C2–O3": 1.24, "Ru1–Cl4": 2.47}, "bader_charge_e": -2.14, "bader_charges_e": {"Ru1": -0.34, "C2": 0.3, "O3": -1.06, "Cl4": -0.49, "Cl5": -0.54}, "work_function_eV": {"clean": 4.91, "with_it": 5.01}, "d_band_centre_of_the_bonded_atoms_when_clean_eV": -0.83, "largest_move_of_a_slab_atom_Å": 0.21, "wavenumbers_cm-1": "45i 89 110 126 147 163 173 187 212 238 250 393 397 487 1461", "structure_Å": "Ru1 0.00 0.00 1.79; C2 -0.43 1.91 1.59; O3 -0.27 2.96 2.23; Cl4 0.84 -2.29 2.17; Cl5 -3.18 0.21 2.01; Al(s) -1.01 -1.20 -0.11; Al(s) 0.92 1.22 -0.11; Ru(s) -1.82 1.27 0.17; Ru(s) 1.67 -1.22 0.14; Ru(s) -0.10 3.63 0.07; Ru(s) 0.01 -3.61 0.06; Al(s) -4.42 1.30 -0.05; Ru(s) -3.56 -1.21 0.05"}}, "run_times": ["a search for a fragment's poses with the learned potential PET-MAD (69 atoms): 408 s on 16 vCPUs (Intel Xeon).", "a search for a step's saddles with the learned potential PET-MAD (69 atoms): 581 s on 16 vCPUs (AMD EPYC).", "rev-vdW-DF2 search for a saddle and its ends in our DFT code, with the learned potential PET-MAD choosing the steps, 2 runs (69 atoms): 622 to 725 s each on 16 vCPUs (Intel Xeon).", "rev-vdW-DF2 relaxation of a slab in our DFT code (64 atoms): 22 s on 16 vCPUs (AMD EPYC).", "rev-vdW-DF2 single point on a slab in our DFT code, with a search for lower electronic states, 3 runs (64 to 69 atoms): 40 to 566 s each on 16 vCPUs (Intel Xeon).", "r²SCAN+rVV10 single point on a slab in our DFT code, with a search for lower electronic states, 2 runs (64 to 69 atoms): 60 to 96 s each on 16 vCPUs (AMD EPYC).", "optB88-vdW single point on a slab in our DFT code, with a search for lower electronic states, 2 runs (64 to 69 atoms): 41 to 61 s each on 16 vCPUs (AMD EPYC, Intel Xeon).", "RPBE single point on a slab in our DFT code, with a search for lower electronic states, 2 runs (64 to 69 atoms): 22 s each on 16 vCPUs (AMD EPYC, Intel Xeon).", "searches for saddles and their ends with a learned potential, and not DFT (69 atoms): 22 s on one shared H100.", "rev-vdW-DF2 force constants of an adsorbate by finite differences in our DFT code (69 atoms): 628 s on 16 vCPUs (Intel Xeon)."]}